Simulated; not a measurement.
{"formula": "Pd4AgBi", "space_group": "C2/m", "property": "optical response and colour of a metal", "method": {"name": "r²SCAN", "program": "dft", "known_error": "In our tests on 21 metals, its reflectance near 633 nm missed the measured one by 4 percentage points in the median, but by 19 to 28 in copper, TiN and AuAl₂, and in an earlier test by 38 in VN."}, "notes": ["The spectrum is that of independent particles, without local fields or spin–orbit coupling. The free electrons' damping isn't calculated, but taken as 0.1 eV. The transitions between bands are smeared by 0.1 eV, and their lifetimes, which would smooth peaks and dips, are left out.", "A reflectance is a flat surface's at normal incidence, and the colour is that of its mirror reflection in daylight. They and ε are means over polarisations. The film is free-standing and has that mean ε, and the sunlight is AM1.5G. The sphere is far smaller than the wavelength, and a value for a range is a mean over photon energy.", "The lowest plasmon is taken as the first energy at which ε₁ rises through zero with an ε₂ under 2, or under 5 if that zero is sharp."], "structure": {"cell": {"a": 9.084, "b": 4.013, "c": 5.871, "beta": 109.39}, "sites": [["Pd", "4i", 0.3303, 0, 0.161], ["Pd", "4i", 0.3347, 0, 0.6726], ["Ag", "2a", 0, 0, 0], ["Bi", "2c", 0, 0, 0.5]], "relaxed_in": "r²SCAN", "starting_structure": "a calculated one from the Alexandria database"}, "values": {"unscreened_plasma_energy_of_free_electrons_eV": 5.09, "least_unscreened_plasma_energy_over_polarisations_eV": 4.37, "polarisation_of_plasmon_and_onset": "in the direction in which the crystal conducts best", "lowest_plasmon_eV": null, "interband_onset_eV": null, "reflectance_percent": {"450 nm": 53, "550 nm": 59, "633 nm": 63, "650 nm": 64}, "permittivity_at_633_nm": {"ε1": -8.8, "ε2": 17}, "interband_ε2": {"0.5 eV": 75, "0.75 eV": 55, "1 eV": 40, "1.25 eV": 35, "1.5 eV": 26, "2 eV": 17, "3 eV": 11, "5 eV": 6.4}, "plasmonic_quality_−ε1/ε2_at_633_nm": 0.51, "colour_CIELAB": {"L*": 81, "a*": 1, "b*": 6, "C*": 6}, "sunlight_absorbed_by_an_opaque_piece_percent": 34, "daylight_through_a_10_nm_film_percent": 28, "width_of_hyperbolic_range_eV": 0.0, "absorption_of_a_small_sphere_in_water_um2_per_um3": {"400 to 700 nm": 19, "700 to 1350 nm": 4.3}, "mean_interband_ε2_from_800_to_2500_nm": 44}, "ground_state": {"method": "r²SCAN", "program": "dft", "energy_above_hull_meV_per_atom": 38, "magnetic_order": "none"}, "notes_on_the_results": {"notes": ["The free electrons' plasma energy is 5.09 eV (5.6 at 5° from a, 5.2 along b and 4.4 nearly perpendicular to the ab plane). The plasmon is given for light polarised in the direction in which the crystal conducts best. That polarisation's ε₁ first rises through zero at 7.36 eV, but with an ε₂ of 3.4 that is too damped to count as a plasmon. With such a loss a zero counts only if its width is under a fifth of its energy, and this one's width is 6.74 eV. That polarisation has no plasmon up to 24 eV.", "For light polarised in the direction in which the crystal conducts best, the ε₂ of the transitions between bands is already over 1 at 0.3 eV, the lowest energy that is looked at, so no onset is given.", "At 633 nm, depending on the polarisation, the reflectance runs from 59 to 66%, a contrast of 7 points.", "The absorption of a small sphere of it in water has no strong, clear peak between 0.5 and 5 eV, but rises to 76 μm² per μm³ by 5 eV. The sphere's plasmon needs ε₁ near −3.5 and a small ε₂.", "From 7.27 eV to 8 eV, the highest that is looked at, ε₁ is negative for one polarisation and positive for another. But to count as hyperbolic it has to be larger in size than ε₂ in both, and no such range is 0.05 eV wide. Within that stretch it comes nearest at 7.76 eV, where ε is −0.23 + 3.2i nearly perpendicular to the ab plane and 0.27 + 3.0i along b."]}, "run_times": {"this_property": ["r²SCAN single point with independent-particle optics (6 atoms, 600 k-points, 105 bands, k·p interpolation between the k-points): 3.2 min on 4 vCPUs (Intel Xeon)."]}}